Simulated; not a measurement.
{"formula": "SrBe2N2", "space_group": "I4/mcm", "property": "point defect", "of": {"defect": "N vacancy"}, "method": {"name": "HSE06 supercell at one k-point, with the atoms held where r²SCAN left them after a search in PBEsol, and corrected for its size", "program": "VASP 6.6.1, with our DFT code for the band gap and the permittivities, and pydefect 0.10.1 for the correction", "known_error": "Seven anion vacancies' levels were 0.5 eV from measured ones on average."}, "notes": ["Charges from +3 to +1 were calculated, in a supercell of 80 atoms whose images lie 10.9 Å apart. There, at one mean-value k-point, away from Γ, VASP relaxed six defect structures with PBEsol, and then, with r²SCAN, the best at each charge that the defect held. A relaxation stops, often at its first step in the second functional, once it is predicted to gain under 4 meV more in the first or 8 meV in the second, and that gain is counted. One that runs out of steps may have up to 50 meV left. The size correction (after Kumagai and Oba) uses a static permittivity of 10.3 to 15.2 by axis.", "The remaining notes are on the crystal's structure and ground state.", "The gap in r²SCAN is typically 20 to 30% too narrow, by our tests."], "caution": "Some of these results are doubtful; see the notes after them.", "structure": {"cell": {"a": 5.598, "c": 7.564}, "sites": [["Sr", "4a", 0, 0, 0.25], ["Be", "8h", 0.127, 0.627, 0], ["N", "8h", 0.3321, 0.8321, 0]], "relaxed_in": "r²SCAN", "starting_structure": "a measured one from the Crystallography Open Database"}, "values": {"host_band_gap_eV": 3.06, "stable_charges": [3, 2, 1, 0], "further_charges_may_be_stable": true, "transition_levels": [{"charges": "+3/+2", "above_valence_band_eV": 0.41, "below_conduction_band_eV": 2.65}, {"charges": "+2/+1", "above_valence_band_eV": 0.96, "below_conduction_band_eV": 2.11}, {"charges": "+1/0", "above_valence_band_eV": 3.02, "below_conduction_band_eV": 0.04, "kind": "shallow donor"}]}, "ground_state": {"method": "r²SCAN", "program": "our DFT code", "energy_above_hull_meV_per_atom": 0, "magnetic_order": "none"}, "notes_on_the_results": {"notes": ["VASP then ran HSE06 on three of the defect's structures and on the perfect cell, with the atoms held. Those are the states that were stable in r²SCAN or might become so, and the hybrid hasn't tested any other charge. The valence-band top is the perfect cell's highest level, moved by r²SCAN's step from its k-point to the true top, and the gap of 3.1 eV is HSE06's by our DFT code.", "As the Fermi level rises through the gap, the defect's charge goes from +3 to +2, then +1, then 0. (+3/+2) lies 0.41 eV above the valence-band top and 2.65 eV below the conduction-band bottom. (+2/+1) lies 0.96 eV above the valence-band top and 2.11 eV below the conduction-band bottom. (+1/0) is shallow: no supercell had that charge, and a hydrogen-like model with a calculated band mass of 0.42 free-electron masses binds it by roughly 0.041 eV. No negative state was found to be stable in the gap.", "Counting from the valence-band top, the study from r²SCAN's energies, in the same gap, has (+3/+2) at 0.51 eV; (+2/+1) at 1.13 eV; (+1/0) shallow, about 0.041 eV from the conduction-band bottom by a hydrogen-like model.", "At a charge of +3, its 3 nearest Be (at first 1.62 to 1.67 Å away) move about 0.35 Å outwards. At a charge of +2, with one unpaired electron and 70% of the atoms' spin on three Be and five N, its 3 nearest Be (at first 1.62 to 1.67 Å away) move about 0.25 Å outwards. At a charge of +1, its 3 nearest Be (at first 1.62 to 1.67 Å away) move about 0.1 Å outwards.", "No run was made at a charge of 0, so a deeper state there isn't ruled out. No run was made at a negative charge, since the search stops where PBEsol shows no level of the defect's own for more electrons, so such a state isn't ruled out. No search was made for a distortion that traps its electron on the host's atoms, and one so light is taken to stay free.", "A shallow level's depth isn't the hybrid's own, since the model takes its mass and permittivity from the study in r²SCAN. HSE06 often makes so wide a gap too narrow, by a few tenths of an eV or, in the widest, by over 2 eV, so levels may lie further from one edge or both than is given, and one just inside the true gap may be missed."]}, "run_times": {"this_property": ["Our DFT code, r²SCAN single point (10 atoms, 75 k-points): 5 s on 4 vCPUs (Intel Xeon 6975P-C).", "Our DFT code, HSE06 single point with band energies (10 atoms, 75 k-points, bands at 6 k-points): 44 s on 16 vCPUs (AMD EPYC).", "Our DFT code, r²SCAN single point with band energies (10 atoms, 6×6×6 k-mesh, bands at 4 k-points): 7 s on 4 vCPUs (Intel Xeon 6975P-C).", "Our DFT code, r²SCAN DFPT Γ-point phonons, permittivity and Born charges with their ground state (10 atoms, 5×5×5 k-mesh, further k-points of its own for the field's response): 14 s on 16 vCPUs (AMD EPYC).", "pydefect, finite-size charge corrections, 12 runs: 2 to 3 s each on 4 vCPUs, summing to 27 s.", "Its runs, timed or not, include those on the perfect crystal, and the semilocal search for the defect's structures."]}}